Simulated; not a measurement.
{"formula": "In2Te5", "space_group": "Cc", "property": "refractive index and optical absorption", "method": {"name": "r²SCAN+rVV10 by independent particles, moved to HSE06's gap, without excitons, local fields, phonons or spin–orbit coupling", "program": "dft", "known_error": "In our tests on 54 crystals with direct gaps over 1.2 eV, it missed the refractive index measured below the gap by 3% on average, while Abbe numbers were about a quarter too high, and absorption near the edge was often only half the measured."}, "notes": ["Local fields would lower the index and the absorption most for light polarised perpendicular to its layers. In our tests on four layered semiconductors, that index less the one within the layers was 0.2 to 0.6 too high, so a large birefringence may be half the real one, and a small one many times too small or of the wrong sign. If p, d or f levels of Te form a band edge, spin–orbit coupling mixes them, which can brighten a weak or forbidden transition, though not one that parity forbids.", "The onsets share the error of HSE06's gap. In our tests on 150 semiconductors to which it gave 1 to 4 eV, HSE06 missed the measured gap by 0.3 eV on average, and was up to about 1 eV too narrow in ionic ones.", "Coordinates of k are in the reciprocal axes of the conventional cell.", "The remaining notes are on the crystal's structure and ground state.", "Without spin–orbit coupling, a narrow gap in r²SCAN+rVV10 of a compound of Sb, Te, Hg or Tl can be too wide as well as too narrow."], "caution": "Some of these results are doubtful; see the notes after them.", "structure": {"cell": {"a": 4.333, "b": 16.617, "c": 13.64, "beta": 91.17}, "sites": [["In", "4a", 0, 0.0026, 0], ["In", "4a", 0.0111, 0.3845, 0.1692], ["Te", "4a", 0.0116, 0.0102, 0.7115], ["Te", "4a", 0.024, 0.3065, 0.5897], ["Te", "4a", 0.4674, 0.3408, 0.4366], ["Te", "4a", 0.4879, 0.2701, 0.7404], ["Te", "4a", 0.4957, 0.1026, 0.458]], "relaxed_in": "r²SCAN+rVV10", "starting_structure": "a calculated one from the Materials Project"}, "values": {"refractive_index_at_long_wavelengths": 3.5, "electronic_permittivity": 12.3, "refractive_index_at_589_nm": 4.97, "refractive_index_at_589_nm_by_polarisation": {"along b": 3.78, "at 6° from c": 5.13, "nearly perpendicular to the bc plane": 5.86}, "birefringence_at_long_wavelengths": 0.684, "birefringence_at_589_nm": 2.082, "abbe_number": null, "onset_of_direct_absorption_at_1_per_μm_eV": 1.69, "onset_above_band_gap_eV": 0.36, "onset_of_direct_absorption_at_10_per_μm_eV": 1.89, "direct_absorption_at_589_nm_per_μm": 30, "efficiency_of_an_ideal_solar_cell_0.5_μm_thick_by_direct_absorption_percent": 21.7}, "ground_state": {"method": "r²SCAN+rVV10", "program": "dft", "energy_above_hull_meV_per_atom": 0, "magnetic_order": "none"}, "notes_on_the_results": {"notes": ["Every transition is moved up by 0.37 eV, which makes the least direct gap 1.64 eV, as in HSE06. The band gap in HSE06 is 1.33 eV, and without phonons nothing is absorbed between the two.", "The transition across r²SCAN+rVV10's least direct gap, at the zone-boundary point k = (0, 1, 0), is weak: its Kane energy 2|p|²/m is 0.41 eV, as a mean over polarisations. The first transition at that point whose mean Kane energy is 1 eV or more lies 0.27 eV higher.", "The polarisations' onsets lie close together: their spread, from where one reaches 1 per μm to where all do, is 0.08 eV.", "Up to 9 eV, the mean ε₂, smoothed, has a peak of 18 at 2.7 eV.", "Light of 589 nm lies above the direct gap, so the index there is the real part of a complex one, which we haven't tested and which can change fast with the wavelength. The mean index doesn't rise from 656 nm to 486, where it is 4.89 and 4.20, so it has no Abbe number.", "Sunlight (AM1.5G) offers 35.3 mA/cm² above the band gap of 1.33 eV, of which a film 500 nm thick on a mirror, with no reflection at its front, absorbs 23.1 by direct transitions. With only the radiative loss of a perfect absorber with that gap, a film's efficiency would be 21.7%. With so indirect a gap a real film also absorbs with a phonon's help, as silicon does, and could be far more efficient.", "Spin–orbit coupling, which is left out, narrows the least direct gap by 0.20 eV, and may move the onsets by as much."]}, "run_times": {"this_property": ["HSE06 single point with band energies (14 atoms, 45 k-points, bands at 6 k-points): 67 s on 32 vCPUs (AMD EPYC).", "r²SCAN+rVV10 single point with independent-particle optics, 2 runs (14 atoms, 45 k-points): 80 s (1 k-point for the optics, 24 empty bands) and 15 min (84 empty bands) on 4 vCPUs (AMD EPYC).", "Together these used 1.7 vCPU-hours."]}}